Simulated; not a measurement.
{"formula": "LaInIrO6", "space_group": "P-31c", "property": "refractive index and optical absorption", "method": {"name": "r²SCAN by independent particles, moved to HSE06's gap, without excitons, local fields, phonons or spin–orbit coupling", "program": "dft", "known_error": "We have no test on magnets, and in our tests on 54 other crystals with direct gaps over 1.2 eV, it missed the refractive index measured below the gap by 3% on average."}, "notes": ["Spin–orbit coupling, which is left out, may change the gap and this spectrum.", "The onsets share the error of HSE06's gap. In our one test on a magnet of a 4d or 5d metal HSE06's gap was about 2 eV wider than the measured one, and in 44 magnetic insulators of 3d metals it missed by 0.7 eV on average.", "The remaining notes are on the crystal's structure and ground state.", "The magnetic orders were compared without spin–orbit coupling, which is strong on Ir, and can change which is lowest.", "r²SCAN can choose the wrong magnetic order, or give one to a crystal that really has none."], "caution": "Some of these results are doubtful; see the notes after them.", "values": {"refractive_index_at_long_wavelengths": 2.47, "electronic_permittivity": 6.12, "refractive_index_at_589_nm": 3.32, "refractive_index_at_589_nm_by_polarisation": {"across c": 3.47, "along c": 2.98}, "birefringence_at_long_wavelengths": 0.206, "birefringence_at_589_nm": 0.74, "abbe_number": null, "onset_of_direct_absorption_at_1_per_μm_eV": 2.04, "onset_above_band_gap_eV": 0.19, "onset_of_direct_absorption_at_10_per_μm_eV": 2.19, "direct_absorption_at_589_nm_per_μm": 3.8, "efficiency_of_an_ideal_solar_cell_0.5_μm_thick_by_direct_absorption_percent": 19.8}, "structure": {"cell": {"a": 5.408, "c": 10.142}, "sites": [["La", "2b", 0, 0, 0], ["In", "2c", "1/3", "2/3", 0.25], ["Ir", "2d", "2/3", "1/3", 0.25], ["O", "12i", 0.0323, 0.3807, 0.6421]], "relaxed_in": "r²SCAN", "starting_structure": "a calculated one from the Alexandria database"}, "ground_state": {"method": "r²SCAN", "program": "dft", "energy_above_hull_meV_per_atom": 42, "magnetic_order": "antiferromagnetic", "kind_of_order_is_decided_in_this_method": false}, "notes_on_the_results": {"notes": ["Every transition is moved up by 1.14 eV, which makes the least direct gap 1.98 eV, as in HSE06. The band gap in HSE06 is 1.85 eV, and without phonons nothing is absorbed between the two.", "The transition across r²SCAN's least direct gap is forbidden or nearly so: its Kane energy 2|p|²/m is under 0.01 eV. No transition at that point up to 3.0 eV higher has a mean Kane energy of 1 eV.", "The polarisations' onsets lie close together: their spread, from where one reaches 1 per μm to where all do, is 0.05 eV.", "Up to 9 eV, the mean ε₂, smoothed, has peaks of 8.0 at 2.4 eV, 5.2 at 3.7 eV, 6.0 at 7.6 eV and 7.3 at 8.6 eV.", "Light of 589 nm lies above the direct gap, so the index there is the real part of a complex one, which we haven't tested and which can change fast with the wavelength. The mean index doesn't rise from 656 nm to 486, where it is 2.92 and 1.98, so it has no Abbe number.", "Sunlight (AM1.5G) offers 18.4 mA/cm² above the band gap of 1.85 eV, of which a film 500 nm thick on a mirror, with no reflection at its front, absorbs 13.9 by direct transitions. With only the radiative loss of a perfect absorber with that gap, a film's efficiency would be 19.8%. That is as uncertain as the absorption near the edge.", "The shift exceeds the gap that it corrects, so the strength of the absorption near the edge is uncertain. Where that absorption is strong, the index is uncertain too, even at long wavelengths. In a magnet one shift for all transitions is crude, and those within an ion's own shell, which colour many such crystals, are missing. Its magnetic order, with its orbitals, has less symmetry than the given structure, and so adds to any difference between polarisations. Domains, or warmth, would average that part out. If p, d or f levels of Ir form a band edge, spin–orbit coupling mixes them, which can brighten a weak or forbidden transition, though not one that parity forbids. r²SCAN misplaces the f levels of La, so the transitions from or to them are unreliable.", "The order of its spins splits polarisations that the given structure makes alike, so the spread of the onsets is unsure, and the birefringence may owe something to that order.", "The remaining notes are on the crystal's structure and ground state.", "The magnetic order is undecided, since the states that were compared may fill their orbitals differently.", "Without a U, the gap in r²SCAN of a compound with moments on an open d shell can be several times too narrow."]}, "run_times": {"this_property": ["HSE06 single point with band energies (36 atoms, 16 k-points, bands at 6 k-points, spin-polarised): 2.0 min on 16 vCPUs (AMD EPYC).", "r²SCAN single point with independent-particle optics, 2 runs (36 atoms, 84 k-points, spin-polarised): 59 s (1 k-point for the optics, 115 empty bands) and 50 min (177 empty bands) on 16 vCPUs (AMD EPYC).", "Together these used 14 vCPU-hours."]}}